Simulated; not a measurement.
{"formula": "BaMg3Pb2", "space_group": "C2/m", "property": "relaxed structure and formation energy", "method": {"name": "r²SCAN", "program": "our DFT code", "known_error": "On alloys and other crystals with few anions or none in our tests, it missed measured formation enthalpies by 0.05 eV per atom and volumes by 1.5% on average. Its competing phases and elements may have used any of our builds. Put on one zero, their energies agreed within 0.13 meV per atom in nine of ten, but about one magnetic run in fifty ended in another state."}, "notes": ["A learned potential took the relaxation's first steps, and DFT finished it. No distortion of lower symmetry was looked for, except any that an order of spins or orbitals brings, so the crystal may be unstable against one.", "The hull is built from a list of measured and predicted phases of these elements, in the same method. Most of those were relaxed by a learned potential and then loosely by DFT, which in a few left the potential's cell as it was.", "Without spin–orbit coupling, which lowers free atoms of Tl, Pb, Bi and Po, the cohesive energy is too high.", "The states at the Fermi level are averaged over about 0.1 eV.", "A label such as Mg1 counts that element's sites, in the structure's order.", "The formation energy is relative to bcc Ba, hcp Mg and fcc Pb.", "Our list of phases has no other structure of this formula, so none was compared."], "values": {"formation_energy_eV_per_atom": -0.411, "energy_above_hull_meV_per_atom": 16, "cohesive_energy_eV_per_atom": 2.55, "band_gap_eV": 0.0, "states_at_fermi_level_per_eV_per_atom": 0.29, "unenhanced_sommerfeld_coefficient_mJ_per_K2_per_mol_of_atoms": 0.68, "density_g_per_cm3": 5.75, "volume_Å3_per_atom": 30.05, "magnetic_order": "none", "formation_energy_with_spin_orbit_eV_per_atom": -0.428, "band_gap_with_spin_orbit_eV": 0.0, "states_at_fermi_level_with_spin_orbit_per_eV_per_atom": 0.37, "dimensions_of_bonding": 3, "is_polar": false, "nearest_neighbours_Å": {"Mg–Pb": 2.9, "Ba–Pb": 3.66}, "neighbours": {"Ba": "7 Pb at 3.66 to 3.85 Å and 7 Mg at 4.03 to 4.22 Å", "Mg1": "3 Pb (2 at 2.91 and 1 at 3.02 Å), 7 Mg at 3.22 to 3.39 Å and 2 Ba at 4.03 and 4.08 Å", "Mg2": "4 Pb (1 at 2.98, 1 at 2.99 and 2 at 3.21 Å), 5 Mg (1 at 3.02, 2 at 3.22 and 2 at 3.33 Å) and 3 Ba (2 at 4.13 and 1 at 4.22 Å)", "Mg3": "3 Pb (1 at 2.90 and 2 at 3.07 Å), 6 Mg at 3.02 to 3.39 Å and 2 Ba at 4.12 Å [1 more Pb at 3.84 Å]", "Pb1": "6 Mg at 2.98 to 3.21 Å and 3 Ba (2 at 3.66 and 1 at 3.82 Å)", "Pb2": "4 Mg (1 at 2.90, 2 at 2.91 and 1 at 2.99 Å), 1 Pb at 3.20 Å and 4 Ba (2 at 3.67 and 2 at 3.85 Å) [1 more Mg at 3.84 Å]"}, "lowest_mixture_of_other_formulas": [{"formula": "BaMg2Pb2", "space_group": "P4/nmm", "share_of_atoms": 0.833, "formation_energy_eV_per_atom": -0.512, "structure_is_from": "the Materials Project"}, {"formula": "Mg", "share_of_atoms": 0.167}], "energy_above_that_mixture_meV_per_atom": 16}, "structure": {"cell": {"a": 18.394, "b": 4.783, "c": 9.093, "beta": 115.66}, "sites": [["Ba", "4i", 0.141, 0, 0.0541], ["Mg", "4i", 0.0488, 0, 0.3896], ["Mg", "4i", 0.3146, 0, 0.545], ["Mg", "4i", 0.4105, 0, 0.3471], ["Pb", "4i", 0.2022, 0, 0.7024], ["Pb", "4i", 0.483, 0, 0.812]], "relaxed_in": "r²SCAN", "before_relaxation": {"source": "a calculated one from the Alexandria database", "space_group": "C2/m", "cell": {"a": 18.648, "b": 4.807, "c": 9.079, "beta": 115.77}, "sites": [["Ba", "4i", 0.1416, 0, 0.0545], ["Mg", "4i", 0.049, 0, 0.3938], ["Mg", "4i", 0.3135, 0, 0.5426], ["Mg", "4i", 0.4102, 0, 0.344], ["Pb", "4i", 0.2034, 0, 0.7068], ["Pb", "4i", 0.4821, 0, 0.8134]]}}, "notes_on_the_results": {"notes": ["The values with spin–orbit coupling rest on a further run, with no atom moved. All the others leave it out. In our tests on six compounds, our DFT code and VASP differed by 0.01 eV per atom on average in the coupling's effect on the formation energy. The coupling's change in the states at the Fermi level is only rough, above all near a band's edge, since its tetrahedra aren't corrected for the bands' curvature. The states vary steeply with energy near the Fermi level, so their average can be far from the density at that level itself.", "The relaxed crystal is itself among the listed phases, one from Alexandria.", "No moments survive from a start with parallel spins.", "It has no gap, as the valence and conduction bands overlap, by at least 0.42 eV.", "With spin–orbit coupling it has no gap, as the valence and conduction bands overlap by at least 0.31 eV. Without it there is none, as they overlap by at least 0.42 eV. The two overlaps come from different k-points, so a change in them needn't all be the coupling's."]}, "run_times": {"relaxation_and_ground_state": ["The learned potential PET-MAD, first guess at the structure, which DFT may not use (12 atoms): 10 s on 4 vCPUs (AMD EPYC).", "Our DFT code, r²SCAN single point, 2 runs (12 atoms): 20 s (108 k-points, light settings) and 32 s (24 k-points, spin-polarised) on 4 vCPUs (Intel Xeon).", "Our DFT code, r²SCAN single point, 2 runs (12 atoms): 10 s (108 k-points, spin-polarised, light settings) and 17 s (288 k-points) on 16 vCPUs.", "Our DFT code, r²SCAN relaxation (12 atoms, 120 k-points, 5 steps): 13 s on 16 vCPUs (AMD EPYC).", "Our DFT code, r²SCAN single point with band energies, 3 runs (12 atoms, 135 k-points): from 10 s (bands at 10 k-points) to 14 s (bands at 204 k-points) on 16 vCPUs, summing to 37 s.", "Our DFT code, r²SCAN single point with density of states (12 atoms, 72 k-points, 576-point k-mesh for the density of states): 15 s on 16 vCPUs (Intel Xeon).", "Our DFT code, r²SCAN+SOC single point with density of states (12 atoms, 72 k-points, 576-point k-mesh for the density of states): 1.9 min on 16 vCPUs (Intel Xeon).", "Our DFT code, r²SCAN+SOC single point with band energies (12 atoms, 72 k-points, bands at 13 k-points): 15 s on 16 vCPUs (AMD EPYC).", "Together these used 63 vCPU-minutes."]}}